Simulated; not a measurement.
{"formula": "Nb5GaP2", "space_group": "I4/mcm", "property": "electric field gradients and quadrupole couplings", "method": {"name": "r²SCAN", "program": "dft", "known_error": "In our tests on 74 crystals, 83 quadrupole couplings of various elements lay typically 10% from the measured ones, and within 25% four times in five, though small ones can be far off."}, "notes": ["The gradients are for atoms at rest. Vzz is the tensor's principal value of largest size. A coupling is the size of eQVzz/h, for the isotope's tabulated quadrupole moment Q (Stone, IAEA, INDC(NDS)-0833, 2021). A site's number counts its element's sites in the structure's order."], "caution": "Some of these results are doubtful; see the notes after them.", "structure": {"cell": {"a": 6.615, "c": 11.676}, "sites": [["Nb", "4c", 0, 0, 0], ["Nb", "16l", 0.1583, 0.6583, 0.144], ["Ga", "4a", 0, 0, 0.25], ["P", "8h", 0.3616, 0.8616, 0]], "relaxed_in": "r²SCAN", "starting_structure": "a guess, made by putting other elements into another crystal's structure, and relaxing or resizing it with learned potentials"}, "values": {"sites": {"Nb1": {"Vzz_1e21_V_per_m2": -3.91, "asymmetry": 0.0, "isotope": "93Nb", "quadrupole_coupling_size_MHz": 30.3, "highest_NQR_line_MHz": 5.05}, "Nb2": {"Vzz_1e21_V_per_m2": 2.64, "asymmetry": 0.22, "isotope": "93Nb", "quadrupole_coupling_size_MHz": 20.4, "highest_NQR_line_MHz": 3.39}, "Ga": {"Vzz_1e21_V_per_m2": 1.24, "asymmetry": 0.0, "Vzz_axis": "along c (towards a neighbouring Nb)", "isotope": "69Ga", "quadrupole_coupling_size_MHz": 5.11, "highest_NQR_line_MHz": 2.56}, "P": {"Vzz_1e21_V_per_m2": 2.72, "asymmetry": 0.1}}}, "ground_state": {"method": "r²SCAN", "program": "dft", "energy_above_hull_meV_per_atom": 0, "magnetic_order": "none"}, "notes_on_the_results": {"notes": ["By Löwdin's projections, Ga's p orbital along the axis of Vzz holds 0.88 electrons, and the two across it 0.89 each on average. These counts move charge from anions to cations, so they compare only between sites with like neighbours, and to about 0.03 electron. In our tests an imbalance of under 0.2 electron followed the gradient poorly.", "At Nb1, Nb2 and P, a coarser mesh of k-points may change the gradient by up to a quarter, or by 0.04 × 10²¹ V/m² where it is small."]}, "run_times": {"this_property": ["r²SCAN single point with electric field gradients, 2 runs (16 atoms): 10 s (432 k-points) and 12 s (800 k-points) on 16 vCPUs (AMD EPYC).", "r²SCAN single point (16 atoms, 432 k-points): 12 s on 16 vCPUs (AMD EPYC).", "Together these used 9.1 vCPU-minutes."]}}